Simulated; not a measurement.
{"material": "perovskite SrTiO₃ with 1 Mg for Ti and 1 O vacancy in 4 formula units, in the lowest arrangement found, stress-free", "wanted": "its permittivity, soft modes and gap, as a capacitor's dielectric", "series": ["perovskite SrTiO₃ with n times 1 Mg for Ti and 1 O vacancy, in the lowest arrangement found, stress-free: the share changes", "perovskite SrTiO₃ with 1 M for Ti and 1 O vacancy in 4 formula units, in the lowest arrangement found, stress-free: M changes", "perovskite SrTiO₃ with 1 Mg for Ti in 4 formula units, made neutral, in the lowest arrangement found, stress-free: what makes it neutral changes"], "method": "Plane-wave PAW DFT in VASP 6.6.1 (a patched build, r10), at 0 K and without spin, in a neutral periodic cell, Sr₄Ti₃MgO₁₁. It has a cutoff of 600 eV, mostly the GW potentials, a correction for Pulay stress, and 16 k-points, moved a quarter of a step off Γ. The learned potential PET-MAD relaxed all 4 distinct arrangements of the added and missing atoms. It then searched for distortions from 37 shaken starts, and PBEsol relaxed its lowest minimum. Each functional relaxed the atoms and the lattice itself, and went on downhill wherever a vibration at Γ was unstable, alone or with a strain, whose stiffness was taken from the learned potential. So only distortions with this cell's period were tried. Force constants are by central differences: along all 54 directions in PBEsol, and along the soft and polar ones (15 in r²SCAN+rVV10 and 13 in the LDA) in the others, with PBEsol's between the rest. Optical permittivities and Born charges are by perturbation theory, which VASP doesn't have for meta-GGAs. So each permittivity that is labelled r²SCAN+rVV10 has that functional's structure and forces, but PBEsol's optical part and Born charges on that structure. For fields of 1 MV/cm, the atoms are relaxed at fixed strain under the field's forces on their zero-field Born charges, with the symmetry that the field leaves. Gaps are on a finer mesh through Γ. A hybrid's is for the r²SCAN+rVV10 structure, as PBEsol's gap there plus the hybrid's change from it on a coarse mesh. The dielectric-dependent hybrid is PBE0 with its share of exact exchange set to 1 over PBEsol's mean optical permittivity there.", "definitions": "Permittivities are relative and at fixed strain, for one domain with classical ions at 0 K, and have no part from moving walls, hopping defects or carriers. a, b and c are the conventional axes of the ideal perovskite structure, as this cell deforms them. Where it shears them, values along a, b and c are along the three perpendicular directions that lie nearest to them. A mean is a third of the trace. A numerical range is for every force constant being 0.1 eV/Å² stiffer or softer, and a permittivity is given as over a value where a direction that carries a dipole is too flat to resolve. The permittivity between two fields is the change in electric displacement over the change in field, each applied to the relaxed cell. An axis's soft mode is the lowest transverse vibration that gives at least a tenth of the ions' permittivity along it, or else the one that gives most. Where several give about a tenth, a slight change in the forces can change which that is. A negative frequency is an imaginary one. A polar distortion is one that allows a polarisation which the ions on their ideal sites wouldn't, and may be only a dopant's off-centring. Shifts are from the nearest ideal sites, less the anions' mean shift. Their polarisation has no part from the electrons, and includes that of the atoms that move around a dopant or vacancy, which isn't ferroelectricity. Space groups hold within 0.012 Å, and coordinations are Hoppe's effective ones. A cell's framework is the bonds of the cations on Ti's sites, up to 1.3 times each one's mean length. The cell counts as its phase while it keeps most of the ideal framework's bonds, gains few others, and keeps roughly its shape, so it may be tilted, distorted, or rebuilt around a dopant.", "known_errors": ["Against measurements, where the first method is judged by marks that were set beforehand. In these checks alone, a cell with any polar distortion counts as having a 1/ε of 0, since none of the measured crystals is ferroelectric.", "1/ε of titanates and KTaO₃ at room temperature, in r²SCAN+rVV10, PBEsol and the LDA: 5 values are off by a mean 46%, 61% and 32%, or with signs −43%, −61% and −12% (mark 20%). That misses. Scored again afterwards, with each polar cell's own permittivity: 5 values are off by a mean 36%, 42% and 32%, or with signs −33%, −41% and −12%.", "1/ε of rutile, titanates and BaZrO₃ under 50 K, in r²SCAN+rVV10, PBEsol and the LDA: 6 values are off by a mean 32%, 49% and 31%, or with signs −27%, −49% and −2.7% (mark 20%). That misses.", "1/ε between undoped oxides or their axes, in r²SCAN+rVV10, PBEsol and the LDA: 20 changes are off by 23%, 24% and 26% of their mean size (mark 50%); the sign is right in 20, 20 and 20 of 20 (mark 80%). That passes. Scored again afterwards, with each polar cell's own permittivity: 20 changes are off by 24%, 26% and 26% of their mean size; the sign is right in 20, 19 and 20 of 20.", "1/ε with doping or alloying, in rutile, perovskites and MgO, where Al in rutile has only a sign, in r²SCAN+rVV10, PBEsol and the LDA: 7 changes are off by 132%, 122% and 136% of their mean size (mark 50%); the sign is right in 8, 5 and 7 of 10 (mark 80%). That misses. Scored again afterwards, with each polar cell's own permittivity: 7 changes are off by 62%, 72% and 63% of their mean size; the sign is right in 8, 6 and 7 of 10.", "Whether a crystal, alloy or strained film is ferroelectric when cold, in r²SCAN+rVV10, PBEsol and the LDA: it's right in 17, 15 and 17 of 19 (mark 80%). That passes.", "SrTiO₃'s permittivity between ±1 MV/cm at room temperature, from a fit that is probably extrapolated, and which of two directions in rutile a field lowers more, in r²SCAN+rVV10, PBEsol and the LDA: 1 value is off by 39%, 54% and 17%, or with signs 39%, 54% and 17% (mark 30%); the sign is right in 1, 1 and 1 of 1 (mark 100%). That misses.", "Undoped oxides' soft modes at room temperature, in r²SCAN+rVV10, PBEsol and the LDA: 11 values are off by a mean 17%, 27% and 15%, or with signs −14%, −27% and −9% (mark 15%). That misses.", "Undoped oxides' lattice constants at room temperature, in r²SCAN+rVV10, PBEsol and the LDA: 12 values are off by a mean 0.2%, 0.3% and 1.2%, or with signs −0.2%, −0.3% and −1.2% (mark 0.5%). That passes.", "Undoped oxides' optical permittivity, which for the first method is PBEsol's on its structure, in r²SCAN+rVV10, PBEsol and the LDA: 7 values are off by a mean 15%, 16% and 15%, or with signs 15%, 16% and 15% (mark 10%). That misses.", "Undoped oxides' gaps, mostly optical ones, in HSE06, the dielectric-dependent hybrid, r²SCAN+rVV10, PBEsol and the LDA: 18 values are off by a mean 8%, 6%, 29%, 42% and 40%, or with signs −2.6%, 3.0%, −29%, −42% and −40% (mark 10%); 11 changes are off by 38%, 20%, 38%, 48% and 43% of their mean size (mark 50%); the sign is right in 10, 11, 10, 9 and 10 of 11 (mark 80%). That passes.", "Undoped SrTiO₃ is slightly ferroelectric here in r²SCAN+rVV10 and PBEsol, but not in the LDA, so a change that undoes this can raise its permittivity. The real crystal isn't polar even when cold, because of its ions' quantum motion, which is left out here.", "A ferroelectric cell's permittivity is that of one frozen domain. So a dopant or strain that makes it more polar can lower it here, and yet raise it at room temperature, by bringing the Curie point nearer. No such permittivity has a check against measurements.", "A finer k-mesh moved a soft mode's force constant by up to 0.1 eV/Å² in rutile, anatase and SrTiO₃, which is about 3% of a permittivity of 100, and 30% of one of 1,000. Equivalent axes can differ by as much. Four cases were repeated whole on finer meshes, which moved their gaps by under 1%.", "In the first 63 repeats in Quantum ESPRESSO, with other potentials, PBEsol's 1/ε differed by a median 3%. Soft crystals differed more: KTaO₃'s permittivity was about 330 here and 2,500 there, and BaO's 109 and 75.", "A doped cell is one arrangement, and not an average over them. So the arrangement, and the cell's shape, can decide the sign of a change, and of a trend with the share.", "The learned potential slightly favours polar forms. Of the first 135 cells that were searched again from another seed, two ended lower, by 1 and 4 meV per formula unit. "], "doubts": ["Some of these results are doubtful; see the notes after them."], "static_permittivity_along_a_b_c": {"r²SCAN+rVV10": [91.7, 280, 66.3], "PBEsol": [78.6, 224, 122], "LDA": [57.4, 155, 68.9]}, "mean_static_permittivity": {"r²SCAN+rVV10": 146, "PBEsol": 141, "LDA": 93.6}, "principal_static_permittivities": {"r²SCAN+rVV10": [66.3, 80.9, 291], "PBEsol": [74.4, 122, 228], "LDA": [56.2, 68.9, 156]}, "optical_permittivity_along_a_b_c": {"PBEsol on the r²SCAN+rVV10 structure": [5.12, 5.03, 5.08], "PBEsol": [5.09, 4.96, 5.07], "LDA": [5.14, 5.02, 5.11]}, "along b (the most polarisable axis in PBEsol)": {"static_permittivity's_numerical_range": {"r²SCAN+rVV10": [214, "no upper bound"], "PBEsol": [153, 910], "LDA": [123, 242]}, "permittivity_between_fields_of_±1_MV_per_cm": {"r²SCAN+rVV10": 121, "PBEsol": 159, "LDA": 121}, "polarisation_gained_in_each_field_uC_per_cm2": {"r²SCAN+rVV10": [10.57, 10.71], "PBEsol": [8.07, 19.94], "LDA": [7.52, 13.65]}, "energy_stored_in_each_field_J_per_cm3": {"r²SCAN+rVV10": [3.95, 3.87], "PBEsol": [3.21, 3.82], "LDA": [3.16, 5.51]}}, "soft_mode_along_a_b_c_per_cm": {"r²SCAN+rVV10": [38, 38, 77], "PBEsol": [117, 37, 37], "LDA": [131, 48, 51]}, "its_share_of_the_ions'_permittivity": {"r²SCAN+rVV10": [0.11, 0.37, 0.27], "PBEsol": [0.11, 0.7, 0.52], "LDA": [0.19, 0.63, 0.41]}, "the_cell's_lowest_and_highest_optical_vibration_per_cm": {"PBEsol": [36, 874]}, "gap_eV": {"r²SCAN+rVV10": 2.1, "PBEsol": 1.78, "LDA": 1.73, "HSE06": 3.24, "dielectric-dependent hybrid": 3.5}, "dielectric-dependent_hybrid's_share_of_exact_exchange": 0.197, "space_group": {"r²SCAN+rVV10": "Pm, with a polar distortion", "PBEsol": "Pm, with a polar distortion", "LDA": "Pm, with a polar distortion"}, "a_b_c_A": {"r²SCAN+rVV10": [3.9, 3.938, 3.914], "PBEsol": [3.889, 3.941, 3.913], "LDA": [3.852, 3.89, 3.877]}, "angles_deg": {"r²SCAN+rVV10": [90.0, 90.0, 90.2], "PBEsol": [90.0, 90.0, 90.4], "LDA": [90.0, 90.0, 90.3]}, "volume_per_formula_unit_A3": {"r²SCAN+rVV10": 60.11, "PBEsol": 59.96, "LDA": 58.1}, "mean_polar_shift_of_Ti_along_a_b_c_A": {"r²SCAN+rVV10": [-0.006, -0.111, 0.0], "PBEsol": [-0.015, -0.084, 0.0], "LDA": [-0.012, -0.09, 0.0]}, "polarisation_of_the_ions'_shifts_by_formal_charges_uC_per_cm2": {"r²SCAN+rVV10": 11.7, "PBEsol": 8.7, "LDA": 9.5}, "mean_angle_at_the_anions_that_join_octahedra_deg": {"r²SCAN+rVV10": 169.7, "PBEsol": 167.7, "LDA": 167.4}, "what_explains_them_in_r²SCAN+rVV10": {"by_element": {"Sr": {"mean_bond_A": 2.709, "shortest_bond_A": 2.459, "coordination": 9.9, "largest_shift_A": 0.18, "mean_PBEsol_born_charge_along_a_b_c_e": [2.45, 2.62, 2.4]}, "Ti": {"mean_bond_A": 1.926, "shortest_bond_A": 1.75, "coordination": 5.5, "largest_shift_A": 0.15, "mean_PBEsol_born_charge_along_a_b_c_e": [6.13, 5.55, 6.04]}, "Mg": {"mean_bond_A": 2.01, "shortest_bond_A": 1.912, "coordination": 4.7, "largest_shift_A": 0.17, "mean_PBEsol_born_charge_along_a_b_c_e": [2.65, 2.01, 2.76]}, "O": {"largest_shift_A": 0.61, "mean_PBEsol_born_charge_along_a_b_c_e": [-2.8, -2.65, -2.77]}}, "framework's_bonds": {"ideal": 22, "lost": 0, "new": 0}, "cations_on_the_sites_beside_each_anion_vacancy": ["Mg Ti"], "valence_edge": {"over_the_mean_potential_at_the_oxygen_cores_eV": 122.24, "elements'_shares": {"O": 0.98}}, "conduction_edge": {"over_the_mean_potential_at_the_oxygen_cores_eV": 124.35, "elements'_shares": {"Ti": 0.95}}}, "changes": {"from": "perovskite SrTiO₃, stress-free", "1000 over the mean static permittivity": {"r²SCAN+rVV10": 5.3, "PBEsol": 4.0, "LDA": 9.2, "methods_agree_on_the_sign": "yes"}, "the permittivity between fields of ±1 MV/cm along the most polarisable axis": {"r²SCAN+rVV10": -118.0, "PBEsol": -108.0, "LDA": -74.0, "methods_agree_on_the_sign": "yes"}, "the gap, in eV": {"r²SCAN+rVV10": -0.28, "PBEsol": -0.34, "LDA": -0.25, "HSE06": -0.25, "dielectric-dependent hybrid": 0.08, "methods_agree_on_the_sign": "no"}}, "r²SCAN+rVV10_structure": {"cell_A": [[3.893, 3.931, 0.0], [3.907, -3.945, 0.0], [0.0, 0.0, -7.828]], "fractional_positions": {"Sr": "0.9998 0.0053 0.5122; 0.9998 0.0053 0.9878; 0.4801 0.5069 0.5126; 0.4801 0.5069 0.9874", "Ti": "0.9807 0.5108 0.7500; 0.4972 0.0036 0.7500; 0.4910 0.0175 0.2500", "Mg": "0.0219 0.4728 0.2500", "O": "0.9631 0.5262 0.4982; 0.9631 0.5262 0.0018; 0.2360 0.2556 0.7500; 0.5051 0.9957 0.5026; 0.2922 0.2607 0.2500; 0.5051 0.9957 0.9974; 0.2454 0.7509 0.7500; 0.3053 0.7348 0.2500; 0.7366 0.2607 0.7500; 0.7435 0.7644 0.7500; 0.8041 0.1501 0.2500"}}, "notes_on_the_results": {"doubts": ["In r²SCAN+rVV10, PBEsol and the LDA a vibration that carries a dipole is so soft that the static permittivity along b (the most polarisable axis in PBEsol) is uncertain by more than 20%.", "In PBEsol a field of 1 MV/cm seems to switch the cell to another polarisation or form, which may even lie slightly lower, so the permittivity between the fields includes that jump, and may not be reversible.", "In r²SCAN+rVV10, PBEsol and the LDA the cell is polar, so its permittivity may be a frozen ferroelectric's, and far from that at room temperature."]}, "run_times": ["a search with the learned potential PET-MAD (19 atoms): 157 s on 16 vCPUs (AMD EPYC).", "PBEsol relaxation in VASP, 2 runs (19 atoms): 173 to 205 s each on 16 vCPUs (AMD EPYC).", "PBEsol forces on displaced atoms in VASP, 4 runs (19 atoms): 577 to 1,042 s each on 16 vCPUs (AMD EPYC, Intel Xeon).", "r²SCAN+rVV10 relaxation in VASP (19 atoms): 839 s on 16 vCPUs (AMD EPYC).", "PBEsol permittivity and Born charges by perturbation theory in VASP, 2 runs (19 atoms): 465 to 559 s each on 16 vCPUs (AMD EPYC, Intel Xeon).", "r²SCAN+rVV10 forces on displaced atoms in VASP, 4 runs (19 atoms): 655 to 1,608 s each on 16 vCPUs (AMD EPYC, Intel Xeon).", "r²SCAN+rVV10 relaxation under constant forces in VASP, 4 runs (19 atoms): 960 to 1,366 s each on 16 vCPUs (AMD EPYC, Intel Xeon).", "r²SCAN+rVV10 levels on a fine mesh in VASP (19 atoms): 381 s on 16 vCPUs (AMD EPYC).", "PBEsol relaxation under constant forces in VASP, 2 runs (19 atoms): 278 to 547 s each on 16 vCPUs (AMD EPYC).", "PBEsol levels on a fine mesh in VASP, 2 runs (19 atoms): 110 to 212 s each on 16 vCPUs (AMD EPYC, Intel Xeon).", "LDA relaxation in VASP (19 atoms): 323 s on 16 vCPUs (AMD EPYC).", "LDA forces on displaced atoms in VASP (19 atoms): 805 s on 16 vCPUs (AMD EPYC).", "LDA permittivity and Born charges by perturbation theory in VASP (19 atoms): 417 s on 16 vCPUs (Intel Xeon).", "LDA relaxation under constant forces in VASP, 2 runs (19 atoms): 230 to 240 s each on 16 vCPUs (AMD EPYC).", "LDA levels on a fine mesh in VASP (19 atoms): 177 s on 16 vCPUs (AMD EPYC).", "HSE06 single point in VASP (19 atoms): 372 s on 32 vCPUs (AMD EPYC).", "dielectric-dependent hybrid single point in VASP (19 atoms): 612 s on 32 vCPUs (AMD EPYC)."]}